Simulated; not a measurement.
{"formula": "CaCuN", "space_group": "P4_2/mmc", "property": "relaxed structure and formation energy", "method": {"name": "r²SCAN", "program": "dft", "known_error": "On compounds other than oxides and halides in our tests, it missed measured formation enthalpies by 0.06 eV per atom and volumes by 1.6% on average. Its competing phases and elements may have used any of our builds. Put on one zero, their energies agreed within 0.13 meV per atom in nine of ten, but about one magnetic run in fifty ended in another state."}, "notes": ["A learned potential took the relaxation's first steps, and DFT finished it. No distortion of lower symmetry was looked for, except any that an order of spins or orbitals brings, so the crystal may be unstable against one.", "The hull is built from a list of measured and predicted phases of these elements, in the same method. Most of those were relaxed by a learned potential and then loosely by DFT, which in a few left the potential's cell as it was.", "In our tests the cohesive energies of 22 transition metals missed by 0.4 eV per atom on average, and a compound carries its elements' errors in proportion.", "The formation energy is relative to fcc Ca, fcc Cu and N₂ molecules."], "caution": "Some of these results are doubtful; see the notes after them.", "structure": {"cell": {"a": 3.667, "c": 6.755}, "sites": [["Ca", "2e", 0, 0, 0.25], ["Cu", "2b", 0.5, 0.5, 0], ["N", "2c", 0, 0.5, 0]], "relaxed_in": "r²SCAN", "before_relaxation": {"source": "a calculated one from the Alexandria database", "space_group": "P4_2/mmc", "cell": {"a": 3.697, "c": 6.787}, "sites": [["Ca", "2e", 0, 0, 0.25], ["Cu", "2b", 0.5, 0.5, 0], ["N", "2c", 0, 0.5, 0]]}}, "values": {"formation_energy_eV_per_atom": -0.658, "energy_above_hull_meV_per_atom": 0, "cohesive_energy_eV_per_atom": 4.25, "band_gap_eV": 0.48, "gap_is_direct": false, "least_direct_gap_eV": 0.51, "density_g_per_cm3": 4.3, "volume_Å3_per_atom": 15.14, "magnetic_order": "none", "dimensions_of_bonding": 3, "is_polar": false, "nearest_neighbours_Å": {"Cu–N": 1.83, "Ca–N": 2.49}, "neighbours": {"Ca": "4 N at 2.49 Å and 8 Cu at 3.09 Å [CaN₄ tetrahedron, angles 95 to 117°]", "Cu": "2 N at 1.83 Å (180° apart) and 8 Ca at 3.09 Å", "N": "2 Cu at 1.83 Å (180° apart) and 4 Ca at 2.49 Å [NCu₂Ca₄ octahedron, angles 85 to 95°]"}, "shortest_distances_of_other_pairs_Å": {"Ca–Ca": 3.38, "Cu–Cu": 3.38}, "lowest_mixture_of_other_formulas": [{"formula": "Ca6Cu3N5", "space_group": "P4_2mc", "share_of_atoms": 0.667, "formation_energy_eV_per_atom": -0.756, "structure_is_by_analogy": true}, {"formula": "Cu", "share_of_atoms": 0.191}, {"formula": "CaN2", "space_group": "I4/mmm", "share_of_atoms": 0.143, "formation_energy_eV_per_atom": -0.648, "structure_is_from": "the Materials Project"}], "energy_above_that_mixture_meV_per_atom": -62}, "notes_on_the_results": {"notes": ["With a gap as narrow as this crystal's, r²SCAN can put the wrong valley lowest, as it does in Ge.", "Through its 4 N, Ca shares edges with 2 Ca, and corners with 8 Ca (Ca–N–Ca 95 to 180°). That count leaves out Cu.", "Another structure of this formula, one from our own calculations in space group I4/mmm, lies 4 meV per atom above the crystal, which counts as a tie, and its volume is about 6% larger.", "The relaxed crystal is itself among the listed phases, one from Alexandria.", "No moments survive from a start with parallel spins.", "The band gap is indirect, from R to M. The least direct gap lies at M.", "In r²SCAN, a gap as narrow as this crystal's is often half the real one, or less."]}, "run_times": {"relaxation_and_ground_state": ["The learned potential PET-MAD, first guess at the structure, which DFT may not use (6 atoms): 10 s on 4 vCPUs (AMD EPYC).", "r²SCAN single point, 3 runs (6 atoms): from 7 s (100 k-points, spin-polarised) to 11 s (512 k-points) on 4 vCPUs, summing to 26 s.", "r²SCAN relaxation (6 atoms, 192 k-points, 5 steps): 5 s on 4 vCPUs (AMD EPYC 9R14).", "r²SCAN single point with band energies, 3 runs (6 atoms, 294 k-points): from 4 s (bands at 20 k-points) to 10 s (bands at 146 k-points) on 4 vCPUs, summing to 19 s.", "Together these used 4.0 vCPU-minutes."]}}